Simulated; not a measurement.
{"formula": "La2Ge5", "space_group": "Cmmm", "property": "relaxed structure and formation energy", "method": {"name": "r²SCAN", "program": "dft", "known_error": "On alloys and other crystals with few anions or none in our tests, it missed measured formation enthalpies by 0.05 eV per atom and volumes by 1.5% on average. Its competing phases and elements may have used any of our builds. Put on one zero, their energies agreed within 0.13 meV per atom in nine of ten, but about one magnetic run in fifty ended in another state."}, "notes": ["A learned potential took the relaxation's first steps, and DFT finished it. No distortion of lower symmetry was looked for, except any that an order of spins or orbitals brings, so the crystal may be unstable against one.", "The hull is built from a list of measured and predicted phases of these elements, in the same method. Most of those were relaxed by a learned potential and then loosely by DFT, which in a few left the potential's cell as it was.", "The states at the Fermi level are averaged over about 0.1 eV.", "A label such as La1 counts that element's sites, in the structure's order.", "The formation energy is relative to double hcp La and diamond Ge."], "values": {"formation_energy_eV_per_atom": -0.561, "energy_above_hull_meV_per_atom": 93, "cohesive_energy_eV_per_atom": 4.46, "band_gap_eV": 0.0, "states_at_fermi_level_per_eV_per_atom": 0.29, "unenhanced_sommerfeld_coefficient_mJ_per_K2_per_mol_of_atoms": 0.69, "density_g_per_cm3": 6.42, "volume_Å3_per_atom": 23.69, "magnetic_order": "none", "dimensions_of_bonding": 3, "is_polar": false, "nearest_neighbours_Å": {"Ge–Ge": 2.53, "La–Ge": 3.14}, "neighbours": {"La1": "10 Ge (4 at 3.15, 4 at 3.23 and 2 at 3.38 Å)", "La2": "12 Ge at 3.14 to 3.59 Å", "Ge1 and Ge2": "4 Ge at 2.94 Å and 4 La at 3.14 to 3.20 Å", "Ge3 and Ge6": "6 Ge at 2.63 to 2.95 Å and 4 La at 3.23 to 3.59 Å", "Ge4": "4 Ge (2 at 2.63 and 2 at 2.66 Å) and 4 La at 3.19 Å", "Ge5": "2 Ge at 2.53 Å (107° apart) and 6 La (4 at 3.15 and 2 at 3.38 Å)"}, "lowest_mixture_of_other_formulas": [{"formula": "La6Ge11", "space_group": "P2_1/c", "share_of_atoms": 0.809, "formation_energy_eV_per_atom": -0.808, "structure_is_from": "the Materials Project"}, {"formula": "Ge", "share_of_atoms": 0.191}], "energy_above_that_mixture_meV_per_atom": 93}, "structure": {"cell": {"a": 4.065, "b": 38.289, "c": 4.261}, "sites": [["La", "4i", 0, 0.2987, 0], ["La", "4i", 0, 0.4376, 0], ["Ge", "2a", 0, 0, 0], ["Ge", "2c", 0.5, 0, 0.5], ["Ge", "4i", 0, 0.1357, 0], ["Ge", "4j", 0, 0.0942, 0.5], ["Ge", "4j", 0, 0.2302, 0.5], ["Ge", "4j", 0, 0.3622, 0.5]], "relaxed_in": "r²SCAN", "before_relaxation": {"source": "a guess, made by putting other elements into another crystal's structure, and relaxing or resizing it with learned potentials", "space_group": "Cmmm", "cell": {"a": 4.16, "b": 37.403, "c": 4.201}, "sites": [["La", "4i", 0, 0.2997, 0], ["La", "4i", 0, 0.4372, 0], ["Ge", "2a", 0, 0, 0], ["Ge", "2c", 0.5, 0, 0.5], ["Ge", "4i", 0, 0.1353, 0], ["Ge", "4j", 0, 0.0904, 0.5], ["Ge", "4j", 0, 0.2298, 0.5], ["Ge", "4j", 0, 0.3644, 0.5]]}}, "notes_on_the_results": {"notes": ["Another structure of this formula, one built by analogy in space group Pmmn, lies 3 meV per atom above the crystal, which counts as a tie, and has nearly the same volume.", "No lower state came from starting with parallel or opposed spins.", "Its electrons could fill whole bands, but these overlap the next by at least 1.18 eV."]}, "run_times": {"relaxation_and_ground_state": ["The learned potential PET-MAD, first guess at the structure, which DFT may not use (14 atoms): 11 s on 4 vCPUs (AMD EPYC).", "r²SCAN single point, 5 runs (14 atoms): from 15 s (160 k-points, light settings) to 25 s (60 k-points, spin-polarised) on 4 vCPUs, summing to 97 s.", "r²SCAN single point, 8 runs: from 14 s (14 atoms, 140 k-points, spin-polarised, light settings) to 34 s (28 atoms, 100 k-points, spin-polarised, light settings) on 16 vCPUs, summing to 2.8 min.", "r²SCAN relaxation (14 atoms, 135 k-points, 6 steps): 21 s on 16 vCPUs (AMD EPYC).", "r²SCAN single point with band energies (14 atoms, 160 k-points, bands at 179 k-points): 23 s on 16 vCPUs (AMD EPYC).", "Together these used 64 vCPU-minutes."]}}